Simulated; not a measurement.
{"formula": "MgCo2B6", "space_group": "Immm", "property": "orbital make-up of the electronic states", "method": {"name": "r²SCAN, with Löwdin's projections of the states", "program": "our DFT code", "known_error": "In our tests on 61 crystals, our DFT code and VASP agreed within 0.05 eV on a centre and 1 point on a share nine times in ten, but another choice of orbitals often changes a share by 10 to 60% of itself, and typically moves a centre by 0.1 eV, or by 0.3 for an early metal's d and 0.7 for a metal's p."}, "notes": ["Our DFT code projects the states on free atoms' orbitals, made orthogonal by Löwdin's method, and our own script averages over energy, so counts and shares are approximate.", "A shell's centre is the mean energy of the middle 80% of its filled states, over all its element's atoms, and its marks are the means around their 10% and 90% points. Its count includes its share of the bonds, so a formally empty shell has one too.", "Energies are from the Fermi level, and states are counted down to −12 eV, or −17 for B 2p. A shell may have gaps between its marks, so its centre is a mean and needn't be a level. Weight in a distant band can pull a mark far out, and the centre too.", "Densities of states are of both spins, and are converged to about 5%, except beside narrow peaks and in dips. Those at the Fermi level are averaged over about 0.1 eV, so beside a steep edge they take in its tail.", "The rest of the states lies in shells that aren't named, such as most elements' outer s, or in no orbital, as between the atoms. Most metals' empty p shells aren't projected on, so their neighbours' counts and shares take in part of that weight.", "The remaining notes are on the crystal's structure and ground state.", "r²SCAN puts the magnetic metals Cr, Fe and Co too low in energy beside many of their compounds, so one that has been made can seem unstable, most of all where that element is among its competing phases."], "values": {"filled_shells": {"Co 3d": {"electrons_per_atom": 7.8, "centre_eV": -2.76, "lower_mark_eV": -5.9, "upper_mark_eV": -0.8}, "B 2p": {"electrons_per_atom": 2.7, "centre_eV": -5.49, "lower_mark_eV": -10.5, "upper_mark_eV": -1.6}}, "states_at_the_fermi_level_per_eV_per_atom": 0.19, "mean_states_per_eV_per_atom_in_ranges_from_the_fermi_level": {"−1.5 to 0 eV": 0.44, "−0.3 to 0 eV": 0.19, "0 to 0.3 eV": 0.25, "0 to 1.5 eV": 0.26}, "shares_at_the_fermi_level_percent": {"Co 3d": 51, "B 2p": 45, "the rest": 4}, "states_at_the_fermi_level_per_eV_per_atom_of_its_element": {"Co 3d": 0.43, "B 2p": 0.13}}, "structure": {"cell": {"a": 3.02, "b": 5.914, "c": 8.396}, "sites": [["Mg", "2a", 0, 0, 0], ["Co", "4j", 0.5, 0, 0.347], ["B", "4h", 0, 0.1538, 0.5], ["B", "8l", 0, 0.2427, 0.3074]], "relaxed_in": "r²SCAN", "starting_structure": "a calculated one from the Alexandria database"}, "ground_state": {"method": "r²SCAN", "program": "our DFT code", "energy_above_hull_meV_per_atom": 71, "magnetic_order": "none"}, "notes_on_the_results": {"notes": ["Within 1.5 eV of the Fermi level the density of states, per eV and atom and averaged over about 0.1 eV, is highest (0.65) at −1.20 eV. It stays above half of that from −1.93 to −0.38 eV, which reaches beyond those 1.5 eV. Within 1.5 eV of the Fermi level it is lowest (0.13) at the upper end of that range."]}, "run_times": {"this_property": ["Our DFT code, r²SCAN single point with density of states (9 atoms, 13×13×13 k-mesh, 24×24×24 k-mesh for the density of states): 56 s on 16 vCPUs (Intel Xeon)."]}}